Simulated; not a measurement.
{"formula": "Sn2O(CN2)", "space_group": "Pccn", "property": "point defect", "of": {"defect": "N on O's site"}, "method": {"name": "HSE06 supercell at one k-point, with the atoms held where r²SCAN left them after a search in PBEsol, and corrected for its size", "program": "VASP 6.6.1, with our DFT code for the band gap and the permittivities, and pydefect 0.10.1 for the correction", "known_error": "This sort of defect wasn't checked systematically, but donors' levels deeper than 0.1 eV were 0.3 eV from measured ones on average, and anion vacancies' 0.5 eV; it binds localised holes less deeply than our study in r²SCAN, by up to 2 eV in the widest gaps."}, "notes": ["Charges from +1 to −1 were calculated, in a supercell of 96 atoms whose images lie 11.1 Å apart. There, at one mean-value k-point, away from Γ, VASP relaxed ten defect structures with PBEsol, and then, with r²SCAN, the best at each charge that the defect held. A relaxation stops, often at its first step in the second functional, once it is predicted to gain under 4 meV more in the first or 8 meV in the second, and that gain is counted. One that runs out of steps may have up to 50 meV left. The size correction (after Kumagai and Oba) uses a static permittivity of 12 to 69 by axis.", "VASP then ran HSE06 on three of the defect's structures and on the perfect cell, with the atoms held. Those are the states that were stable in r²SCAN or might become so, and the hybrid hasn't tested any other charge. The valence-band top is the perfect cell's highest level, moved by r²SCAN's step from its k-point to the true top, and the gap of 2.0 eV is HSE06's by our DFT code. These values leave out spin–orbit coupling, which hardly changes the ground state's gap.", "Only the nearest neighbours are listed, so longer bonds may be left out.", "A shallow level's depth isn't the hybrid's own, since the model takes its mass and permittivity from the study in r²SCAN.", "The remaining notes are on the crystal's structure and ground state.", "The gap in r²SCAN is typically 20 to 30% too narrow, by our tests."], "caution": "Some of these results are doubtful; see the notes after them.", "structure": {"cell": {"a": 5.46, "b": 13.506, "c": 5.561}, "sites": [["Sn", "8e", 0.0476, 0.1505, 0.4651], ["C", "4a", 0, 0, 0], ["O", "4c", 0.25, 0.25, 0.2504], ["N", "8e", 0.1231, 0.0665, 0.0874]], "relaxed_in": "r²SCAN", "starting_structure": "a calculated one from the Materials Cloud three-dimensional crystals database, as copied in the data set Massive Atomic Diversity"}, "values": {"host_band_gap_eV": 2.0, "stable_charges": [0, -1], "further_charges_may_be_stable": true, "transition_levels": [{"charges": "0/-1", "above_valence_band_eV": 0.01, "below_conduction_band_eV": 1.98, "kind": "shallow acceptor"}]}, "ground_state": {"method": "r²SCAN", "program": "our DFT code", "energy_above_hull_meV_per_atom": 78, "magnetic_order": "none"}, "notes_on_the_results": {"notes": ["As the Fermi level rises through the gap, the defect's charge goes from 0 to −1. (0/−1) is shallow: no deeper state of its hole was found, and a hydrogen-like model with a calculated band mass of 0.61 free-electron masses binds it by roughly 0.012 eV. No positive state was found to be stable in the gap (but no starting structure put a second hole into the first one's distortion).", "Counting from the valence-band top, the study from r²SCAN's energies, in the same gap, has (0/−1) at 0.14 eV. That study's energy at a charge of 0 isn't plain r²SCAN's, whose self-interaction tends to spread a carrier. The trapped hole's energy is taken from its orbital, as calculated in the same structure without that carrier.", "At a charge of −1, it has 4 Sn at 2.11 to 2.20 Å, where O had 4 Sn at 2.11 to 2.35 Å.", "These further numbers aren't settled. Another state at a charge of 0 isn't counted, since a carrier has a wide orbital, which in so small a cell gains too much by exchange with itself. If it is counted, then by HSE06's own states, at 0 and −1, (0/−1) lies 0.01 eV above the valence-band top. The energy of so spread a hole depends on the cell. At its one k-point, the perfect crystal's highest filled level lies 0.25 eV below the valence-band top, and the hole gains up to 0.08 eV by exchange with itself."]}, "run_times": {"this_property": ["Our DFT code, r²SCAN single point (24 atoms, 24 k-points): 17 s on 4 vCPUs (AMD EPYC).", "Our DFT code, HSE06 single point with band energies (24 atoms, 24 k-points, bands at 3 k-points): 3.6 min on 16 vCPUs (AMD EPYC).", "Our DFT code, r²SCAN single point with band energies (24 atoms, 64 k-points, bands at 4 k-points): 27 s on 4 vCPUs (AMD EPYC).", "Our DFT code, r²SCAN DFPT Γ-point phonons, permittivity and Born charges with their ground state (24 atoms, 40 k-points, further k-points of its own for the field's response): 1.8 min on 16 vCPUs (AMD EPYC).", "Our DFT code, r²SCAN DFPT Γ-point phonons with their ground state (24 atoms, 168 k-points): 3.5 min on 16 vCPUs (AMD EPYC).", "pydefect, finite-size charge corrections, 14 runs: 2 to 4 s each on 4 vCPUs, summing to 35 s.", "Its runs, timed or not, include those on the perfect crystal, and the semilocal search for the defect's structures."]}}